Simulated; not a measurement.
{"formula": "C12H9BrClN3O3", "space_group": "Cc", "property": "relaxed structure and formation energy", "method": {"name": "r²SCAN+rVV10", "program": "dft", "known_error": "On molecular and organic crystals with hydrogen in our tests, none with a Hubbard U, it put 14 formation energies 0.1 eV per atom below their measured enthalpies, and made volumes 5% too small, on average. Its competing phases and elements may have used any of our builds. Put on one zero, their energies agreed within 0.13 meV per atom in nine of ten, but about one magnetic run in fifty ended in another state."}, "notes": ["The hull is built from a list of measured and predicted phases of these elements, in the same method. Most of those were relaxed by a learned potential and then loosely by DFT, which in a few left the potential's cell as it was.", "The formation energy leaves out zero-point energy, which matters with so much hydrogen.", "The cohesive energy is relative to free atoms, and not to free molecules.", "An organic compound can lie far above the hull and still keep, since its bonds change only over high barriers.", "The groups are judged by their atoms' distances, and leave out bonds to metals.", "A label such as C1 counts that element's sites, in the structure's order.", "The formation energy is relative to graphite, H₂ molecules, O₂ molecules, N₂ molecules, solid Br₂ and Cl₂ molecules.", "Our list of phases has no other structure of this formula, so none was compared.", "In a crystal of molecules, the gap in r²SCAN+rVV10 was typically 35 to 45% narrower than by G₀W₀ in our tests."], "structure": {"cell": {"a": 8.317, "b": 23.512, "c": 7.231, "beta": 118.94}, "sites": [["C", "4a", 0, 0.0026, 0], ["C", "4a", 0.0217, 0.0622, 0.018], ["C", "4a", 0.0365, 0.3341, 0.7531], ["C", "4a", 0.1847, 0.313, 0.9343], ["C", "4a", 0.1839, 0.4878, 0.2314], ["C", "4a", 0.1971, 0.0904, 0.162], ["C", "4a", 0.2018, 0.4289, 0.2449], ["C", "4a", 0.2039, 0.1556, 0.1413], ["C", "4a", 0.3257, 0.2221, 0.5504], ["C", "4a", 0.3333, 0.4782, 0.8583], ["C", "4a", 0.368, 0.4046, 0.386], ["C", "4a", 0.4499, 0.2028, 0.4712], ["H", "4a", 0.0538, 0.4932, 0.6208], ["H", "4a", 0.0857, 0.4026, 0.1423], ["H", "4a", 0.111, 0.1762, 0.1872], ["H", "4a", 0.1611, 0.1678, 0.9783], ["H", "4a", 0.2339, 0.2551, 0.4465], ["H", "4a", 0.2404, 0.1878, 0.5571], ["H", "4a", 0.3234, 0.4323, 0.8475], ["H", "4a", 0.3779, 0.3586, 0.3935], ["H", "4a", 0.4077, 0.2397, 0.7078], ["O", "4a", 0.3339, 0.0659, 0.2911], ["O", "4a", 0.4113, 0.3359, 0.8577], ["O", "4a", 0.4853, 0.2933, 0.156], ["N", "4a", 0.1289, 0.2903, 0.0669], ["N", "4a", 0.3708, 0.314, 0.9858], ["N", "4a", 0.3875, 0.1761, 0.2783], ["Br", "4a", 0.0181, 0.3665, 0.5121], ["Cl", "4a", 0.1767, 0.0443, 0.6478]], "relaxed_in": "r²SCAN+rVV10", "before_relaxation": {"source": "a measured one from the Crystallography Open Database", "space_group": "Cc", "cell": {"a": 8.493, "b": 23.861, "c": 7.5, "beta": 120.19}, "sites": [["C", "4a", 0, 0.0059, 0], ["C", "4a", 0.0209, 0.0642, 0.0129], ["C", "4a", 0.039, 0.3344, 0.7375], ["C", "4a", 0.1841, 0.3132, 0.913], ["C", "4a", 0.1891, 0.4857, 0.2302], ["C", "4a", 0.1943, 0.0929, 0.1582], ["C", "4a", 0.2048, 0.4287, 0.2393], ["C", "4a", 0.2074, 0.1554, 0.1223], ["C", "4a", 0.3336, 0.2199, 0.5232], ["C", "4a", 0.3364, 0.4814, 0.86], ["C", "4a", 0.3692, 0.404, 0.3781], ["C", "4a", 0.4532, 0.2014, 0.4458], ["H", "4a", 0.0791, 0.4976, 0.6363], ["H", "4a", 0.1054, 0.4065, 0.1526], ["H", "4a", 0.1221, 0.1762, 0.1472], ["H", "4a", 0.1756, 0.1616, 0.9802], ["H", "4a", 0.2498, 0.2475, 0.4313], ["H", "4a", 0.2669, 0.1884, 0.5307], ["H", "4a", 0.3254, 0.4426, 0.8533], ["H", "4a", 0.3788, 0.3651, 0.3815], ["H", "4a", 0.4059, 0.2359, 0.658], ["O", "4a", 0.3206, 0.0701, 0.2996], ["O", "4a", 0.4084, 0.3335, 0.8421], ["O", "4a", 0.4836, 0.2938, 0.1332], ["N", "4a", 0.1313, 0.291, 0.0413], ["N", "4a", 0.3706, 0.3135, 0.9664], ["N", "4a", 0.3921, 0.1754, 0.2605], ["Br", "4a", 0.0189, 0.3678, 0.5058], ["Cl", "4a", 0.1765, 0.0392, 0.6534]]}}, "values": {"formation_energy_eV_per_atom": -0.095, "energy_above_hull_meV_per_atom": 416, "cohesive_energy_eV_per_atom": 4.9, "band_gap_eV": 2.54, "gap_is_direct": true, "least_direct_gap_eV": 2.54, "density_g_per_cm3": 1.92, "volume_Å3_per_atom": 10.67, "magnetic_order": "none", "covalent_groups_of_non_metals_per_formula_unit": {"C12H9BrClN3O3": 1}, "dimensions_of_bonding": 0, "is_polar": true, "nearest_neighbours_Å": {"C–H": 1.08, "C–O": 1.21, "O–N": 1.24, "C–N": 1.31, "C–C": 1.38, "C–Cl": 1.73, "C–Br": 1.84}, "neighbours": {"C1": "2 C at 1.39 and 1.41 Å (121° apart) and 1 Cl at 1.73 Å", "C2": "3 C (2 at 1.41 and 1 at 1.48 Å)", "C3": "1 N at 1.36 Å, 1 C at 1.38 Å (N–C–C 105°) and 1 Br at 1.84 Å", "C4 and C12": "2 N at 1.31 to 1.41 Å and 1 C at 1.38 to 1.47 Å", "C5, C7, C10 and C11": "1 H at 1.08 Å and 2 C at 1.38 to 1.41 Å (C–C–C 120 to 122°)", "C6": "1 O at 1.21 Å and 2 C at 1.48 and 1.54 Å", "C8": "2 H at 1.09 Å (108° apart), 1 N at 1.44 Å and 1 C at 1.54 Å (N–C–C 110°)", "C9": "3 H at 1.09 Å and 1 C at 1.47 Å", "H1, H2, H3, H4, H5, H6, H7, H8 and H9": "1 C at 1.08 to 1.09 Å", "O1": "1 C at 1.21 Å", "O2 and O3": "1 N at 1.24 Å", "N1": "2 C at 1.31 and 1.36 Å (105° apart)", "N2": "2 O at 1.24 Å (123° apart) and 1 C at 1.41 Å", "N3": "3 C (1 at 1.36, 1 at 1.38 and 1 at 1.44 Å)", "Br": "1 C at 1.84 Å", "Cl": "1 C at 1.73 Å"}, "lowest_mixture_of_other_formulas": [{"formula": "C", "share_of_atoms": 0.345}, {"formula": "NH4Br", "space_group": "P-43m", "share_of_atoms": 0.207, "formation_energy_eV_per_atom": -0.6, "structure_is_from": "the Materials Project"}, {"formula": "NH4Cl", "space_group": "P-43m", "share_of_atoms": 0.207, "formation_energy_eV_per_atom": -0.706, "structure_is_from": "the Materials Project"}, {"formula": "C3H3O3N3", "space_group": "C2/c", "share_of_atoms": 0.138, "formation_energy_eV_per_atom": -0.711, "structure_is_from": "the Materials Project"}, {"formula": "CO2", "space_group": "Pa-3", "share_of_atoms": 0.103, "formation_energy_eV_per_atom": -1.384, "structure_is_from": "the Materials Project"}], "energy_above_that_mixture_meV_per_atom": 416}, "measured": ["Measured at 220 K: a = 8.493 Å, b = 23.861 Å, c = 7.500 Å and β = 120.19° (Tykarska et al., Acta Crystallographica E, 2007; COD 2212885). The relaxed volume is 5.8% smaller. In the measured cell, the relaxed fractional coordinates put every atom within 0.29 Å of its measured place."], "notes_on_the_results": {"notes": ["DFT reaches this structure both by itself and after a learned potential has taken the relaxation's first steps. No distortion of lower symmetry was looked for, except any that an order of spins or orbitals brings, so the crystal may be unstable against one.", "Its volume ends 6% smaller than in the measured structure from which it began. The calculation leaves out thermal and zero-point expansion.", "The strongest bonds, judged by their lengths, form separate C₁₂H₉O₃N₃BrCl groups, and the shortest contact between those is H–O at 2.26 Å. Between atoms other than H it is C–O at 3.06 Å.", "No moments survive from a start with parallel spins.", "The band gap is direct, at Γ."]}, "run_times": {"relaxation_and_ground_state": ["The learned potential PET-MAD, first guess at the structure, which DFT may not use (58 atoms): 27 s on 4 vCPUs (Intel Xeon).", "r²SCAN+rVV10 single point, 2 runs (58 atoms, 15 k-points, spin-polarised): 19 to 26 s each on 16 vCPUs.", "r²SCAN+rVV10 relaxation, 4 runs (58 atoms): from 20 s (12 k-points, 6 steps) to 48 s (15 k-points, 14 steps) on 16 vCPUs, summing to 2.1 min.", "r²SCAN+rVV10 single point with band energies, 2 runs (58 atoms, 15 k-points): 18 s (bands at 6 k-points) and 47 s (bands at 62 k-points) on 16 vCPUs.", "Together these used 65 vCPU-minutes."]}}